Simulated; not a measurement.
{"formula": "Li4MnPdO6", "space_group": "C2", "property": "orbital make-up of the electronic states", "method": {"name": "r²SCAN+U (U = 1.7 eV on Mn), with Löwdin's projections of the states", "program": "our DFT code", "known_error": "In our tests on eleven compounds of Cr to Ni, VASP's U, which acts on other orbitals than our DFT code's, gave the d states 1 to 9 points more of the valence edge, in one made the lowest empty state another band's, and moved the d states' centre up by up to 0.4 eV and the anion's p down by up to 0.6 in the five where those were compared, while another choice of orbitals often changes a share by 10 to 60% of itself."}, "notes": ["Our DFT code projects the states on free atoms' orbitals, made orthogonal by Löwdin's method, and our own script averages over energy, so counts and shares are approximate.", "A shell's centre is the mean energy of the middle 80% of its filled states, over all its element's atoms, and its marks are the means around their 10% and 90% points. Its count includes its share of the bonds, so a formally empty shell has one too.", "What a shell has below the lowest energy that is counted, as in the 2s bands of N, O and F, is left out, so its count can be short.", "Energies are from the valence-band top, and states are counted down to −12 eV. A shell may have gaps between its marks, so its centre is a mean and needn't be a level. Weight in a distant band can pull a mark far out, and the centre too.", "The U lowers the filled states of the shell that it acts on and raises the empty ones, so these figures depend on its size.", "The shares of the highest filled and the lowest empty state are means over any states that are degenerate with them. Those within 0.3 eV can differ, since a flatter band nearby can outweigh that state.", "The rest of the states lies in shells that aren't named, such as most elements' outer s, or in no orbital, as between the atoms. Most metals' empty p shells aren't projected on, so their neighbours' counts and shares take in part of that weight.", "The remaining notes are on the crystal's structure and ground state.", "In our tests on oxides, the gap in r²SCAN with a U missed measured ones by 0.5 eV on average, and was about as often too wide as too narrow.", "r²SCAN+U can choose the wrong magnetic order, or give one to a crystal that really has none."], "caution": "The crystal's structure or ground state is in some doubt; see the notes after the results.", "structure": {"cell": {"a": 5.013, "b": 8.674, "c": 5.043, "beta": 109.51}, "sites": [["Li", "2a", 0, 0, 0], ["Li", "2a", 0, 0.3245, 0], ["Li", "2a", 0, 0.6616, 0], ["Li", "2b", 0, 0.1622, 0.5], ["Mn", "2b", 0, 0.4953, 0.5], ["Pd", "2b", 0, 0.8289, 0.5], ["O", "4c", 0.2257, 0.6552, 0.7318], ["O", "4c", 0.2373, 0.4899, 0.2724], ["O", "4c", 0.2422, 0.3417, 0.7297]], "relaxed_in": "r²SCAN+U (U = 1.7 eV on Mn)", "starting_structure": "a calculated one from the Open Quantum Materials Database"}, "values": {"filled_shells": {"Mn 3d": {"electrons_per_atom": 4.8, "centre_eV": -3.92, "lower_mark_eV": -6.0, "upper_mark_eV": -1.3}, "Pd 4d": {"electrons_per_atom": 7.9, "centre_eV": -3.72, "lower_mark_eV": -5.8, "upper_mark_eV": -0.4}, "O 2p": {"electrons_per_atom": 5.1, "centre_eV": -2.72, "lower_mark_eV": -5.4, "upper_mark_eV": -0.7}}, "shares_within_0.3_eV_of_the_valence_band_top_percent": {"O 2p": 69, "Pd 4d": 27, "Mn 3d": 2, "the rest": 2}, "shares_within_0.3_eV_of_the_conduction_band_bottom_percent": {"O 2p": 42, "Pd 4d": 35, "Mn 3d": 14, "the rest": 9}, "shares_of_the_highest_filled_state_percent": {"O 2p": 70, "Pd 4d": 25, "Mn 3d": 3, "the rest": 2}, "shares_of_the_lowest_empty_state_percent": {"O 2p": 35, "Pd 4d": 28, "Mn 3d": 24, "the rest": 13}, "other_spins_edge_below_the_valence_band_top_eV": 0.04, "other_spins_edge_above_the_conduction_band_bottom_eV": 0.16, "top_and_bottom_have_opposite_spins": false}, "ground_state": {"method": "r²SCAN+U", "program": "our DFT code", "energy_above_hull_meV_per_atom": 5, "magnetic_order": "ferromagnetic", "kind_of_order_is_decided_in_this_method": false}, "notes_on_the_results": {"notes": ["The remaining notes are on the crystal's structure and ground state.", "The magnetic order is undecided, since the lowest states are too close to rank with confidence.", "The gap depends on the order: in r²SCAN+U and on the same k-points, another state, with opposed spins and no net moment, has a gap that is 0.11 eV wider."]}, "run_times": {"this_property": ["Our DFT code, r²SCAN+U single point with density of states (12 atoms, 6×6×6 k-mesh, 2,352-point k-mesh for the density of states, spin-polarised): 1.9 min on 16 vCPUs (Intel Xeon)."]}}